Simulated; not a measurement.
{"formula": "Ba3NCl3", "space_group": "C2/m", "property": "effective masses", "method": {"name": "r²SCAN+rVV10 without spin–orbit coupling or phonons, as the bare bands' conductivity masses, averaged over each edge's carriers at 300 K", "program": "The DFT code and BoltzTraP2 26.3.1", "known_error": "We have no test on bands as narrow as its holes', whose masses depend strongly on the functional, and whose real carriers often hop as small polarons, while in our tests the electrons' masses of 12 semiconductors were 8% off HSE06's."}, "notes": ["A carrier's mass is the harmonic mean over directions.", "The distance to the next band is the least at one k-point, among the states within 0.1 eV of the edge.", "A density-of-states mass gives the effective density of states at 300 K, and can lie under the conductivity mass where a band isn't parabolic.", "Coordinates of k are in the reciprocal axes of the conventional cell.", "The remaining notes are on the crystal's structure and ground state.", "The gap in r²SCAN+rVV10 is typically 20 to 30% too narrow, by our tests."], "caution": "Some of these results are doubtful; see the notes after them.", "values": {"electron_mass_mₑ": 0.48, "electron_masses_by_direction_mₑ": {"at 2° from the normal to the bc plane": 0.44, "at 2° from c": 0.49, "along b": 0.52}, "electron_density_of_states_mass_mₑ": 0.47, "effective_density_of_conduction_states_at_300_K_per_cm3": 8.1e+18, "conduction_bottom_at": "Γ", "distance_to_the_next_conduction_band_eV": 0.84, "hole_mass_mₑ": 9.9, "hole_masses_by_direction_mₑ": {"at 5° from [101]": 5.2, "at 12° from [10−1]": 12, "along b": 33}, "hole_density_of_states_mass_mₑ": 7.0, "effective_density_of_valence_states_at_300_K_per_cm3": 4.7e+20, "valence_top_at": "zone-boundary point k = (0, 1, 0.5)", "distance_to_the_next_valence_band_eV": 0.0}, "structure": {"cell": {"a": 8.754, "b": 13.369, "c": 7.772, "beta": 100.71}, "sites": [["Ba", "4i", 0.1041, 0, 0.3163], ["Ba", "8j", 0.1962, 0.3539, 0.226], ["N", "4i", 0.1806, 0, 0.6468], ["Cl", "4g", 0, 0.1669, 0], ["Cl", "4h", 0, 0.2512, 0.5], ["Cl", "4i", 0.391, 0, 0.1411]], "relaxed_in": "r²SCAN+rVV10", "starting_structure": "a calculated one from the Alexandria database"}, "ground_state": {"method": "r²SCAN+rVV10", "program": "dft", "energy_above_hull_meV_per_atom": 56, "magnetic_order": "none"}, "notes_on_the_results": {"notes": ["A check of the slopes at some points suggests that the interpolation makes the holes about 11% too heavy."]}, "run_times": {"this_property": ["r²SCAN+rVV10 single point with band energies, 5 runs (14 atoms, 3×3×3 k-mesh): from 16 s (bands at 44 k-points) to 41 s (bands at 320 k-points) on 16 vCPUs (Intel Xeon), summing to 2.1 min.", "BoltzTraP2, band interpolation and Boltzmann transport (14 atoms, 6 bands, 312 irreducible k-points): 4 s on 4 vCPUs (AMD EPYC).", "Together these used 33 vCPU-minutes."]}}